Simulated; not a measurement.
{"formula": "Ce2PuN2Te2", "space_group": "C2/m", "property": "magnetic ground state among collinear orders", "method": {"name": "r²SCAN", "program": "dft", "known_error": "On compounds of Ce, Yb and the actinides in our tests, it told rightly whether a magnet has a net moment or is an antiferromagnet in 29 of 41, and gave moments to 30 of 43 that have no magnetic order."}, "notes": ["The moments are spins alone, and a site's is that within a sphere whose radius is about 0.4 of its atom's shortest bond.", "The values with spin–orbit coupling rest on a further run, with no atom moved and the spins started along c. All the others leave it out. A small change in Ce's spin doesn't show that the coupling matters little.", "The polarisation is averaged over about 0.1 eV.", "r²SCAN leaves the 4f electron of trivalent Ce at the Fermi level, which can make an insulator a metal. A partly filled 4f shell has several states in r²SCAN, and a calculation can end in one that is up to 0.1 eV per atom above the lowest.", "A partly filled 5f shell has several states in r²SCAN, and a calculation can end in one that is up to 0.1 eV per atom above the lowest, with another gap and another ranking of the magnetic orders. In our tests, r²SCAN's volumes for metals with moments on plutonium ran from 6% too small to 10% too large.", "The moments on plutonium are the spins alone, without the orbital moment, which opposes the spin and is usually as large or larger. The real moments on plutonium, and their order, may be quite different, and in many such metals they vanish.", "r²SCAN can give a metal moments that are too large, or that the real one lacks, and can choose the wrong order.", "The moment on Ce is the spin alone, without the orbital moment, which opposes the spin and is usually larger."], "caution": "Some of these results are doubtful; see the notes after them.", "values": {"magnetic_order": "ferromagnetic", "kind_of_order_is_decided_in_this_method": true, "net_moment_μB_per_formula_unit": 6.0, "magnetisation_T": 0.41, "site_moments_μB": {"Ce": 0.75, "Pu": 3.87, "N": -0.13, "Te": -0.06}, "spin_polarisation_at_fermi_level_percent": 100, "whole_band_gap_of_the_insulating_spin_eV": 1.76, "with_spin_orbit": {"sizes_of_spin_moments_μB": {"Ce": 0.74, "Pu": 3.66}, "net_spin_moment_μB_per_formula_unit": 5.82}, "without_it_on_the_same_k_points": {"sizes_of_spin_moments_μB": {"Ce": 0.75, "Pu": 3.87}, "net_spin_moment_μB_per_formula_unit": 6.0}, "list_of_orders": [{"order": "parallel spins", "energy_meV_per_magnetic_atom": 0}, {"order": "spins opposed in none of the Pu–Pu pairs at 4.08 Å, half at 6.61 Å, all at 7.22 Å and half of the Ce–Pu pairs at 3.73 Å", "energy_meV_per_magnetic_atom": 6.1}, {"order": "spins opposed in none of the Pu–Pu pairs at 4.08 Å, all at 6.61 Å, none at 7.22 Å and all of the Ce–Pu pairs at 3.73 Å", "energy_meV_per_magnetic_atom": 6.1}, {"order": "spins opposed in all of the Pu–Pu pairs at 4.08 Å, half at 6.61 Å, half at 7.22 Å and none of the Ce–Pu pairs at 3.73 Å", "energy_meV_per_magnetic_atom": 28}, {"order": "Ce opposed to Pu (spins opposed in none of the Pu–Pu pairs at 4.08 Å, none at 6.61 Å, none at 7.22 Å and all of the Ce–Pu pairs at 3.73 Å)", "energy_meV_per_magnetic_atom": 36}]}, "structure": {"cell": {"a": 12.574, "b": 4.079, "c": 7.816, "beta": 122.41}, "sites": [["Ce", "4i", 0.1965, 0, 0.7742], ["Pu", "2a", 0, 0, 0], ["N", "4i", 0.195, 0, 0.0723], ["Te", "4i", 0.4274, 0, 0.6553]], "relaxed_in": "r²SCAN", "starting_structure": "a calculated one from the Alexandria database"}, "ground_state": {"method": "r²SCAN", "program": "dft", "energy_above_hull_meV_per_atom": 3}, "notes_on_the_results": {"notes": ["By their coarse meshes of k-points, the list's energies can be several meV off.", "This is the lowest state found from 13 collinear starts. The list's distances and energies, per Ce or Pu atom, are from rougher runs with fewer k-points, on the structure relaxed from parallel spins. With the two compared states relaxed and with the full k-points, the best other state (spins opposed in none of the Pu–Pu pairs at 4.08 Å, all at 6.61 Å, none at 7.22 Å and all of Ce–Pu at 3.73 Å) lies 5.8 meV per Ce or Pu atom higher. The list leaves out further states, from +6.9 up.", "It is a half-metal, with its gap in the minority spin. DFT can miss strong correlation in the 5f bands of plutonium, so the real states at the Fermi level may be quite different."]}}